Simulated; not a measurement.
{"formula": "CaI2", "space_group": "P-3m1", "property": "the gap and the moments in a hybrid functional", "method": {"name": "a hybrid functional, starting from the crystal as relaxed in r²SCAN+rVV10", "program": "dft", "settings": {"hybrid": "PBE0"}, "run_in": "PBE0", "as_run": ["The DFT code calculated the crystal as relaxed in r²SCAN+rVV10, with no atom moved, in PBE0, which has 25% exact exchange at every range, with the rest of exchange and correlation from PBE."], "in_general": "Bands and any moments are made self-consistent in the hybrid from the ground state's magnetic order, with atoms held and without spin–orbit coupling. The less a crystal screens, the more exact exchange it needs. In our tests against 125 nonmagnetic solids' measured gaps, HSE06 was mostly nearer where PBE0 gave under 5 eV, which averaged 0.5 too wide. PBE0 was nearer above. Beyond 6.5 eV both fell short. The DFT code gives the levels and the moments, and our own scripts find the band edges among them.", "caveats": ["Spin–orbit coupling, which is left out, may narrow this gap. In our tests on 207 iodides, pooled over methods from PBE and r²SCAN to hybrids and G₀W₀, it took 0.2 eV off the gap in the median, and up to 0.5."]}, "notes": ["The DFT code calculated the crystal as relaxed in r²SCAN+rVV10, with no atom moved, in PBE0, which has 25% exact exchange at every range, with the rest of exchange and correlation from PBE."], "values": {"band_gap_by_PBE0_in_eV": 5.26}, "structure": {"cell": {"a": 4.468, "c": 6.973}, "sites": [["Ca", "1a", 0, 0, 0], ["I", "2d", "1/3", "2/3", 0.2541]], "relaxed_in": "r²SCAN+rVV10", "starting_structure": "a calculated one from the Materials Project"}, "notes_on_the_results": {"notes": ["Band gap (PBE0): 5.26 eV, indirect, from Γ to M. The least direct gap is 5.88 eV, at Γ. Spin–orbit coupling, which is left out, may narrow this gap. In our tests on 207 iodides, pooled over methods from PBE and r²SCAN to hybrids and G₀W₀, it took 0.2 eV off the gap in the median, and up to 0.5. r²SCAN+rVV10's own gap is 3.90 eV, and its least direct gap is 4.68 eV."]}, "run_times": {"this_calculation": ["PBE0 single point with band energies (3 atoms, 75 k-points, bands at 4 k-points): 11 s on 16 vCPUs (AMD EPYC)."]}}